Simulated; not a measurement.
{"material": "amorphous Si₃₈Se₄₁Te₂₁", "family": "infrared chalcogenide glasses", "design": {"base": "Se", "second": "Si", "second_percent": 38, "third": "Te", "third_percent": 21, "fourth": null, "fourth_percent": 0}, "nominal_atomic_percent": {"Se": 41.0, "Si": 38.0, "Te": 21.0}, "method": "One cell of this glass, which learned potentials quenched from the melt and DFT then relaxed. One cell's values scatter about the glass's. The melts were cooled under a load, which was chosen to bring six trial glasses near their measured densities. So fast a quench leaves more disorder than a real glass has, and the composition may really crystallise or unmix. VASP then calculated the cells in r²SCAN+rVV10 at one k-point, without spin. A cell counts as relaxed if no force is over 0.15 eV/Å. A learned potential proposes how the ions follow a strain or a field, and directions in which it slides are pinned. That can leave one cell's modulus a fifth too high. The moduli are Voigt's averages, an upper bound. Neighbours are counted within 0.4 Å of the sum of their covalent radii but not across four-membered rings, and their means are over the atoms. The mean bond length averages each kind of bond's median. The formation energy is from the elements' crystals and molecules, whose runs had their own cutoff and k-meshes, with no correction. The electrons' responses are plain r²SCAN's. The spectrum is of independent electrons on a finer mesh, with the empty bands raised by HSE06's shift. Tauc's line is fitted where α is 100,000 to 400,000 per cm. The index is at 1550 nm, from that spectrum alone. The index leaves out the defects' absorption, below the Tauc gap or under 0.25 eV in r²SCAN. A nearly gapless cell's index can be a fifth from the others'.", "check_against_measurements": {"summary": "Against measurements on chalcogenide films and glasses, this method's mean error, and its root-mean-square error in a change, were: density 3% low and 4% (32 cases, and 1 with no value); Young's modulus 14% low and 20% (32 cases); index 7% high and 11% (18 cases); dielectric constant κ 4% high and 24% (8 cases, and 2 with no value); Tauc gap 22% low and 29% (27 cases). Over amorphous materials of all sorts, they were 1% high and 2% for 50 bond lengths, and 1% high and 13% for 53 coordination numbers. Between like materials the Tauc gap did no better than predicting no change. There were too few cases to judge dielectric constant κ. No formation energy or thermal conductivity was compared.", "properties": {"density": {"bar": "met", "least_change_taken_as_resolved": "10%"}, "Young's modulus": {"bar": "missed, with an error in a change of 20%, against a bar of 13% and 44% for predicting no change", "least_change_taken_as_resolved": "22%"}, "refractive index": {"bar": "missed, with an error in a change of 11%, against a bar of 3.5% and 22% for predicting no change", "least_change_taken_as_resolved": "13%"}, "mean bond length": {"bar": "missed, with an error in a change of 2.7% among films, against a bar of 2% and 22% for predicting no change", "least_change_taken_as_resolved": "4%"}, "mean coordination number": {"bar": "missed, with an error in a change of 13% (15% among films), against a bar of 10% and 69% for predicting no change", "least_change_taken_as_resolved": "17%"}}, "failed": {"Tauc gap, between like materials": "an error in a change of 29%, against a bar of 9% and 24% for predicting no change"}}, "atoms_in_the_cell": {"Se": 41, "Si": 38, "Te": 21}, "density_g_per_cm3": 3.641, "youngs_modulus_gpa": 17.817, "mean_coordination": 2.76, "mean_bond_length_angstrom": 2.376, "formation_energy_ev_per_atom": -0.205, "bulk_modulus_gpa": 12.429, "shear_modulus_gpa": 7.064, "failures": [], "structure_from_the_learned_potential": {"cubic_cell_side_angstrom": 14.725, "positions_angstrom": {"Se": [[14.31, 11.414, 10.558], [5.098, 0.547, 4.17], [5.282, 5.705, 2.309], [0.309, 5.592, 5.762], [5.891, 12.557, 11.389], [11.088, 7.849, 5.502], [11.098, 12.127, 8.506], [0.297, 9.235, 5.141], [9.298, 13.618, 1.611], [12.165, 12.44, 14.712], [12.809, 9.145, 8.332], [7.59, 3.574, 4.243], [7.459, 4.747, 14.375], [11.659, 5.359, 9.029], [6.747, 3.196, 10.981], [4.845, 9.087, 2.601], [1.147, 1.625, 13.344], [12.66, 5.971, 2.722], [12.016, 9.148, 12.185], [2.355, 13.491, 11.769], [8.986, 6.65, 2.533], [8.482, 3.358, 7.923], [10.48, 6.776, 14.345], [2.807, 13.62, 0.8], [6.782, 7.196, 5.49], [13.369, 9.393, 1.014], [0.273, 7.516, 10.379], [11.697, 0.045, 11.202], [9.238, 0.485, 5.382], [3.844, 0.087, 7.416], [9.06, 12.26, 12.754], [2.813, 11.981, 4.231], [11.995, 1.108, 7.874], [14.053, 3.193, 10.579], [3.525, 7.287, 5.598], [9.524, 9.895, 0.871], [0.396, 0.082, 9.649], [3.796, 4.5, 13.267], [6.081, 11.566, 0.418], [8.143, 6.886, 9.029], [3.091, 10.056, 11.165]], "Si": [[2.936, 8.791, 13.075], [8.761, 6.603, 11.233], [1.093, 1.794, 11.022], [7.158, 5.138, 12.13], [3.876, 11.911, 12.2], [9.119, 2.759, 5.784], [9.933, 12.016, 0.114], [5.107, 7.273, 3.92], [12.04, 6.923, 12.678], [9.567, 5.387, 8.062], [6.177, 7.682, 1.17], [1.731, 3.989, 4.893], [13.279, 11.387, 8.505], [6.966, 11.375, 13.007], [10.111, 5.825, 5.869], [10.823, 14.309, 9.13], [9.744, 4.553, 14.312], [11.519, 13.23, 2.062], [4.779, 2.718, 12.033], [1.461, 7.055, 12.319], [1.43, 7.318, 4.763], [2.848, 0.077, 13.562], [8.247, 5.749, 4.505], [3.854, 11.812, 14.534], [1.716, 10.941, 5.966], [5.092, 6.188, 12.246], [13.924, 7.245, 1.387], [2.186, 4.988, 11.469], [5.087, 7.983, 13.713], [13.153, 1.19, 9.833], [10.904, 5.592, 11.15], [4.709, 11.807, 5.564], [11.372, 9.605, 2.212], [13.559, 9.265, 10.49], [5.477, 13.979, 6.042], [10.994, 7.511, 3.247], [7.789, 14.013, 6.779], [3.587, 1.479, 5.628]], "Te": [[10.626, 3.358, 12.302], [12.934, 0.458, 2.735], [1.482, 4.127, 2.378], [11.769, 11.46, 3.862], [2.028, 10.145, 0.275], [3.87, 6.436, 10.089], [14.599, 12.554, 6.672], [1.106, 1.553, 5.02], [5.153, 1.02, 13.796], [8.301, 14.556, 9.218], [11.413, 3.746, 5.308], [14.214, 6.015, 13.843], [6.954, 8.938, 12.178], [6.75, 10.937, 4.372], [12.417, 1.882, 0.431], [3.364, 2.224, 10.045], [8.25, 11.553, 6.622], [4.012, 3.947, 5.939], [3.655, 10.609, 7.555], [10.188, 3.118, 1.568], [1.715, 6.928, 2.138]]}}, "structure_relaxed_by_dft": {"cubic_cell_side_angstrom": 14.714, "positions_angstrom": {"Se": [[14.155, 11.412, 10.608], [5.1, 0.435, 4.144], [5.151, 5.603, 2.354], [0.316, 5.484, 5.763], [5.77, 12.748, 11.502], [11.13, 7.811, 5.495], [11.068, 12.099, 8.404], [0.325, 9.17, 5.154], [9.362, 13.525, 1.858], [12.147, 12.474, 0.002], [12.792, 9.086, 8.345], [7.633, 3.582, 4.076], [7.426, 4.726, 14.343], [11.565, 5.19, 9.021], [6.798, 3.208, 11.004], [4.697, 8.981, 2.637], [1.066, 1.837, 13.232], [12.647, 5.896, 2.696], [12.022, 9.003, 12.22], [2.194, 13.557, 11.803], [8.955, 6.791, 2.519], [8.393, 3.306, 7.751], [10.483, 6.681, 14.359], [2.482, 13.792, 0.804], [6.753, 7.104, 5.5], [13.379, 9.287, 0.942], [0.396, 7.615, 10.39], [11.714, 0.096, 11.029], [9.296, 0.475, 5.217], [4.17, 0.119, 7.529], [8.894, 12.494, 12.958], [2.821, 12.008, 4.294], [12.023, 1.065, 7.685], [14.014, 3.276, 10.396], [3.495, 7.133, 5.655], [9.561, 9.862, 0.862], [0.442, 0.161, 9.551], [3.837, 4.583, 13.206], [5.881, 12.065, 0.624], [8.135, 6.835, 8.987], [3.097, 10.111, 11.277]], "Si": [[2.9, 8.84, 13.183], [8.833, 6.768, 11.246], [1.08, 1.917, 10.912], [7.268, 5.219, 12.083], [3.769, 12.029, 12.287], [9.125, 2.737, 5.651], [9.919, 12.038, 0.215], [5.046, 7.178, 3.955], [11.978, 6.748, 12.628], [9.499, 5.335, 8.015], [6.088, 7.571, 1.199], [1.775, 3.896, 4.905], [13.236, 11.324, 8.511], [6.776, 11.632, 13.229], [10.124, 5.801, 5.841], [10.84, 14.296, 8.982], [9.701, 4.482, 14.346], [11.623, 13.208, 2.128], [4.805, 2.777, 11.992], [1.447, 7.094, 12.391], [1.431, 7.221, 4.769], [2.692, 0.224, 13.542], [8.261, 5.759, 4.45], [3.693, 12.019, 14.641], [1.761, 10.848, 5.967], [5.181, 6.258, 12.195], [13.936, 7.142, 1.345], [2.232, 5.101, 11.41], [5.021, 7.965, 13.778], [13.17, 1.24, 9.649], [10.752, 5.424, 11.129], [4.773, 11.722, 5.538], [11.427, 9.557, 2.179], [13.521, 9.217, 10.518], [5.584, 13.879, 6.004], [11.028, 7.47, 3.232], [7.89, 13.951, 6.609], [3.696, 1.396, 5.69]], "Te": [[10.674, 3.222, 12.419], [13.007, 0.482, 2.755], [1.489, 4.034, 2.396], [11.993, 11.365, 3.845], [1.995, 10.214, 0.384], [3.978, 6.515, 10.019], [14.632, 12.452, 6.707], [1.195, 1.46, 5.144], [5.027, 1.09, 13.806], [8.316, 14.534, 9.044], [11.428, 3.731, 5.237], [14.214, 5.902, 13.755], [6.973, 9.195, 12.663], [6.722, 10.831, 4.217], [12.407, 1.882, 0.423], [3.373, 2.34, 9.993], [8.365, 11.502, 6.366], [4.076, 3.875, 5.935], [3.721, 10.469, 7.508], [10.102, 2.958, 1.562], [1.757, 6.827, 2.129]]}}, "run_times": ["melt and quench on a learned NEP in LAMMPS, and an anneal on PET-MAD-S 1.6, 6 runs (100 atoms): 1,104 to 1,210 s each on 4 vCPUs (AMD EPYC).", "r²SCAN+rVV10 relaxation in VASP, 6 runs (100 atoms): 585 to 929 s each on 16 vCPUs (AMD EPYC).", "r²SCAN response to a field in VASP, 4 runs (100 atoms): 1,838 to 2,712 s each on 16 vCPUs (AMD EPYC).", "r²SCAN+rVV10 force constants in VASP, 4 runs (100 atoms): 522 to 1,247 s each on 16 vCPUs (AMD EPYC, Intel Xeon).", "r²SCAN+rVV10 elastic constants in VASP, 6 runs (100 atoms): 1,050 to 1,502 s each on 16 vCPUs (AMD EPYC).", "HSE06 levels in VASP, 4 runs (100 atoms): 178 to 212 s each on 16 vCPUs (AMD EPYC).", "r²SCAN optical spectrum in VASP, 4 runs (100 atoms): 580 to 805 s each on 16 vCPUs (AMD EPYC)."]}